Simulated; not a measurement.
{"series": "The ions of Lu(OH)ₙ, in the gas", "what_changes": "the number of OH ligands, n", "about": "These values are gathered from the members' own records, and the series may have further members that aren't given here. A pair of members is compared in the methods that have both. The methods disagree on it if two put it in opposite orders, each by more than any stated margin, and it's otherwise too close to tell if one is within that margin. Signs are counted likewise. A percentage is null where the mean size is within the margin. Agreement between methods doesn't show that they're right.", "quantities": [{"quantity": "the vertical ionisation energy, in eV", "methods_and_checks": ["Single points in PySCF, in a triple-zeta basis with diffuse functions (quadruple zeta for CCSD(T)), on ωB97X-D3(BJ) structures, with a shared spin–orbit shift and, unless the value is vertical, zero-point energy. A member may never have been made. The check that follows covers only the members that are marked as within it. On 24 measured vertical ionisation energies of transition metals' compounds (d⁰ and d¹⁰ halides and oxides, metallocenes and two carbonyls), ωB97M-V is off by a mean of 0.22 eV (2.3%), which passes the limit of 5% that was set beforehand, as do its trends."], "members": [{"member": "Lu(OH)", "ωB97M-V": 6.8, "PBE0-D3(BJ)": 6.58, "r²SCAN-D4": 6.45, "B2GP-PLYP-D3(BJ)": 6.59, "CCSD(T)": 6.67}, {"member": "Lu(OH)2", "ωB97M-V": 6.09, "PBE0-D3(BJ)": 6.21, "r²SCAN-D4": 6.2, "B2GP-PLYP-D3(BJ)": 6.15, "CCSD(T)": 6.08}, {"member": "Lu(OH)3", "ωB97M-V": 10.45, "PBE0-D3(BJ)": 9.88, "r²SCAN-D4": 9.41, "B2GP-PLYP-D3(BJ)": 10.37, "CCSD(T)": 10.74}], "agreement": {"margin": 0.05, "all methods": {"on_each_member's_sign": {"agree": 3, "disagree": 0}, "on_each_pair's_order": {"agree": 3, "disagree": 0}}, "PBE0-D3(BJ) against ωB97M-V": {"on_each_member's_sign": {"agree": 3, "disagree": 0}, "on_each_pair's_order": {"agree": 3, "disagree": 0}, "mean_difference": -0.223, "mean_absolute_difference_as_percent_of_the_mean_size": 3.9, "mean_absolute_difference_in_changes_between_members_as_percent_of_their_mean_size": 15.8}, "r²SCAN-D4 against ωB97M-V": {"on_each_member's_sign": {"agree": 3, "disagree": 0}, "on_each_pair's_order": {"agree": 3, "disagree": 0}, "mean_difference": -0.427, "mean_absolute_difference_as_percent_of_the_mean_size": 6.4, "mean_absolute_difference_in_changes_between_members_as_percent_of_their_mean_size": 26.4}, "B2GP-PLYP-D3(BJ) against ωB97M-V": {"on_each_member's_sign": {"agree": 3, "disagree": 0}, "on_each_pair's_order": {"agree": 3, "disagree": 0}, "mean_difference": -0.0767, "mean_absolute_difference_as_percent_of_the_mean_size": 1.5, "mean_absolute_difference_in_changes_between_members_as_percent_of_their_mean_size": 6.2}, "CCSD(T) against ωB97M-V": {"on_each_member's_sign": {"agree": 3, "disagree": 0}, "on_each_pair's_order": {"agree": 3, "disagree": 0}, "mean_difference": 0.05, "mean_absolute_difference_as_percent_of_the_mean_size": 1.8, "mean_absolute_difference_in_changes_between_members_as_percent_of_their_mean_size": 9.6}}}, {"quantity": "the adiabatic ionisation energy, in eV", "methods_and_checks": ["Single points in PySCF, in a triple-zeta basis with diffuse functions (quadruple zeta for CCSD(T)), on ωB97X-D3(BJ) structures, with a shared spin–orbit shift and, unless the value is vertical, zero-point energy. A member may never have been made. Each ion has the lowest form that any start reached. Other isomers weren't searched for, and may lie lower. The check that follows covers only the members that are marked as within it. On 23 measured adiabatic ionisation energies of transition metals' compounds (small oxides, carbonyls, Cp compounds and three monofluorides), ωB97M-V is off by a mean of 0.22 eV (2.9%), which passes the limit of 5% that was set beforehand, as do its trends."], "members": [{"member": "Lu(OH)", "ωB97M-V": 6.77, "PBE0-D3(BJ)": 6.52, "r²SCAN-D4": 6.39, "B2GP-PLYP-D3(BJ)": 6.57, "CCSD(T)": 6.66}, {"member": "Lu(OH)2", "ωB97M-V": 6.03, "PBE0-D3(BJ)": 6.11, "r²SCAN-D4": 6.09, "B2GP-PLYP-D3(BJ)": 6.11, "CCSD(T)": 6.07}, {"member": "Lu(OH)3", "ωB97M-V": 9.82, "PBE0-D3(BJ)": 9.55, "r²SCAN-D4": 9.38, "B2GP-PLYP-D3(BJ)": 9.88, "CCSD(T)": 10.0}], "agreement": {"margin": 0.05, "all methods": {"on_each_member's_sign": {"agree": 3, "disagree": 0}, "on_each_pair's_order": {"agree": 3, "disagree": 0}}, "PBE0-D3(BJ) against ωB97M-V": {"on_each_member's_sign": {"agree": 3, "disagree": 0}, "on_each_pair's_order": {"agree": 3, "disagree": 0}, "mean_difference": -0.147, "mean_absolute_difference_as_percent_of_the_mean_size": 2.7, "mean_absolute_difference_in_changes_between_members_as_percent_of_their_mean_size": 9.2}, "r²SCAN-D4 against ωB97M-V": {"on_each_member's_sign": {"agree": 3, "disagree": 0}, "on_each_pair's_order": {"agree": 3, "disagree": 0}, "mean_difference": -0.253, "mean_absolute_difference_as_percent_of_the_mean_size": 3.9, "mean_absolute_difference_in_changes_between_members_as_percent_of_their_mean_size": 13.2}, "B2GP-PLYP-D3(BJ) against ωB97M-V": {"on_each_member's_sign": {"agree": 3, "disagree": 0}, "on_each_pair's_order": {"agree": 3, "disagree": 0}, "mean_difference": -0.02, "mean_absolute_difference_as_percent_of_the_mean_size": 1.5, "mean_absolute_difference_in_changes_between_members_as_percent_of_their_mean_size": 7.4}, "CCSD(T) against ωB97M-V": {"on_each_member's_sign": {"agree": 3, "disagree": 0}, "on_each_pair's_order": {"agree": 3, "disagree": 0}, "mean_difference": 0.0367, "mean_absolute_difference_as_percent_of_the_mean_size": 1.5, "mean_absolute_difference_in_changes_between_members_as_percent_of_their_mean_size": 7.7}}}, {"quantity": "the adiabatic electron affinity, in eV", "methods_and_checks": ["Single points in PySCF, in a triple-zeta basis with diffuse functions (quadruple zeta for CCSD(T)), on ωB97X-D3(BJ) structures, with a shared spin–orbit shift and, unless the value is vertical, zero-point energy. A member may never have been made. Each ion has the lowest form that any start reached. Other isomers weren't searched for, and may lie lower. The check that follows covers only the members that are marked as within it. On 36 measured adiabatic electron affinities of transition metals' compounds (mostly oxides and carbonyls, with only two halides), ωB97M-V is off by a mean of 0.20 eV (9.8%), which passes the limit of 12% that was set beforehand, as do its trends."], "members": [{"member": "Lu(OH)", "note": "The lowest form found of Lu(OH)⁻ doesn't hold its electron in ωB97M-V."}, {"member": "Lu(OH)2", "ωB97M-V": 0.94, "PBE0-D3(BJ)": 0.82, "r²SCAN-D4": 0.73, "B2GP-PLYP-D3(BJ)": 0.87, "CCSD(T)": 1.05}, {"member": "Lu(OH)3", "ωB97M-V": 0.36, "PBE0-D3(BJ)": 0.55, "r²SCAN-D4": 0.57, "B2GP-PLYP-D3(BJ)": 0.46, "CCSD(T)": 0.47}], "agreement": {"margin": 0.05, "all methods": {"on_each_member's_sign": {"agree": 2, "disagree": 0}, "on_each_pair's_order": {"agree": 1, "disagree": 0}}, "PBE0-D3(BJ) against ωB97M-V": {"on_each_member's_sign": {"agree": 2, "disagree": 0}, "on_each_pair's_order": {"agree": 1, "disagree": 0}, "mean_difference": 0.035, "mean_absolute_difference_as_percent_of_the_mean_size": 23.8, "mean_absolute_difference_in_changes_between_members_as_percent_of_their_mean_size": 53.4}, "r²SCAN-D4 against ωB97M-V": {"on_each_member's_sign": {"agree": 2, "disagree": 0}, "on_each_pair's_order": {"agree": 1, "disagree": 0}, "mean_difference": 0.0, "mean_absolute_difference_as_percent_of_the_mean_size": 32.3, "mean_absolute_difference_in_changes_between_members_as_percent_of_their_mean_size": 72.4}, "B2GP-PLYP-D3(BJ) against ωB97M-V": {"on_each_member's_sign": {"agree": 2, "disagree": 0}, "on_each_pair's_order": {"agree": 1, "disagree": 0}, "mean_difference": 0.015, "mean_absolute_difference_as_percent_of_the_mean_size": 13.1, "mean_absolute_difference_in_changes_between_members_as_percent_of_their_mean_size": 29.3}, "CCSD(T) against ωB97M-V": {"on_each_member's_sign": {"agree": 2, "disagree": 0}, "on_each_pair's_order": {"agree": 1, "disagree": 0}, "mean_difference": 0.11, "mean_absolute_difference_as_percent_of_the_mean_size": 16.9, "mean_absolute_difference_in_changes_between_members_as_percent_of_their_mean_size": 0.0}}}, {"quantity": "the peak of the total cross section for ionisation by electrons, in Å²", "methods_and_checks": ["The binary-encounter-Bethe (BEB) model, on PySCF's Hartree–Fock orbitals with its threshold moved to DFT's ionisation energy, or on G₀W₀'s levels from ωB97X-D3(BJ). Both have core potentials beyond Ne. On 1 measured peak cross section of a transition metal's compound, BEB on Hartree–Fock's levels is off by 0.30 Å² (2.0%), but that is too few to judge."], "members": [{"member": "Lu(OH)", "BEB on Hartree–Fock's levels": 6.84, "BEB on G₀W₀'s levels": 7.47}, {"member": "Lu(OH)2", "BEB on Hartree–Fock's levels": 8.04, "BEB on G₀W₀'s levels": 8.74}, {"member": "Lu(OH)3", "BEB on Hartree–Fock's levels": 9.43, "BEB on G₀W₀'s levels": 10.2}], "agreement": {"BEB on G₀W₀'s levels against BEB on Hartree–Fock's levels": {"on_each_member's_sign": {"agree": 3, "disagree": 0}, "on_each_pair's_order": {"agree": 3, "disagree": 0}, "mean_difference": 0.7, "mean_absolute_difference_as_percent_of_the_mean_size": 8.6, "mean_absolute_difference_in_changes_between_members_as_percent_of_their_mean_size": 5.4}}}, {"quantity": "the mean static electronic polarisability, in Å³", "methods_and_checks": ["ωB97M-V without its VV10 term, in PySCF, with all electrons in x2c-TZVPPall and diffuse functions. The polarisability is the electronic part alone, from the dipole in small static fields. The check that follows covers only the members that are marked as within it. On 16 measured polarisabilities (of hydrides, halides, three metallocenes and OsO4), ωB97M-V is off by a mean of 0.31 Å³ (3.6%), which passes the limit of 6% that was set beforehand, as do its trends."], "members": [{"member": "Lu(OH)", "ωB97M-V": 15.8}, {"member": "Lu(OH)2", "ωB97M-V": 13.8}, {"member": "Lu(OH)3", "ωB97M-V": 7.02}]}]}